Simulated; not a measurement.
{"material": "amorphous SiO₂/largely crystalline HfO₂ with an oxide layer of 75% W and 25% Na", "family": "dipole layers between amorphous silica and largely crystalline hafnia", "design": {"dopant": "W", "codopant": "Na", "share": 25}, "added_cations_1e14_per_cm2": {"Na": 1.81, "W": 5.44}, "method": "Learned potentials made this structure. NEP89 quenched the two films, and PET-MAD relaxed them, and then, with every mass set to 25 u, melted the middle of the stack at 5000 K, held it at 3200 K for 4.5 ps, cooled it to 1400 K in 9 ps and then to 100 K, and relaxed it. r²SCAN at 500 eV (PAW, Γ point, dipole correction) then relaxed it for up to 12 steps, towards 0.12 eV/Å. Atoms tagged 0 stayed where the potentials put them, and those tagged 2 moved as one body. The undoped stacks' and crystalline oxides' values were calculated beforehand in the DFT code, with the same PAW files. A threshold shift is the vacuum step of a blank, which is the same stack with a layer of HfO₂, less this stack's.", "check_against_measurements": "This method missed its check: for six elements, differences between mean shifts were 0.32 V off, where 0.25 was allowed and predicting no change gives 0.44. That supports a large change's direction, and not its size. The other quantities are unchecked. No measured shift was compared for Na. No measured shift was compared for W.", "limits": "There is no silicon channel, gate metal or fixed charge, and the layer was put at the interface by hand. The potentials have no explicit long-range electrostatics. PET-MAD's energies favour large dipoles more than r²SCAN's do, so it probably exaggerates differences between layers. The slab's free faces can set its gap. The melt's height is fixed by an assumed volume for each oxide, which the added thickness mostly repeats.", "note": "This is one small glass. Its step scatters from glass to glass by 0.6 to 1.2 V, depending on the layer, so only the mean of many is a prediction. A state's shares are as the DFT code divides it among the atoms, and another division would give other shares.", "zero_of_the_shifts": "The blank only adds HfO₂ to HfO₂, which should shift nothing, yet its vacuum step lies 0.26 ± 0.05 V from that of the stack with no layer, for an unknown cause. So the zero of these shifts is unsure by about that much, and those from the blank were mostly more negative than the measured ones.", "threshold_shift_of_all_cells_V": {"mean": -0.614, "standard_error": 0.08, "cells": 126, "mean_from_the_stack_with_no_layer": -0.355}, "r2SCAN": {"vacuum_step_hafnia_less_silica_eV": -1.093, "slab_gap_eV": 3.348, "highest_filled_state_shares": {"Si": 0.0, "O": 0.94, "Hf": 0.05, "W": 0.01, "Na": 0.0}, "lowest_empty_state_shares": {"Si": 0.0, "O": 0.38, "Hf": 0.08, "W": 0.53, "Na": 0.0}, "threshold_shift_V": -0.312, "largest_force_left_eV_per_angstrom": 0.291, "dopants": {"Na": {"effective_coordination_number": 3.69, "oxygen_bond_angstrom": 2.352, "share_of_its_oxygens_on_Si": 0.12, "share_of_its_oxygens_on_Hf": 0.25}, "W": {"effective_coordination_number": 4.36, "oxygen_bond_angstrom": 1.824, "share_of_its_oxygens_on_Si": 0.0, "share_of_its_oxygens_on_Hf": 0.74}}, "Si_O_Si_bridges": 48, "oxygens_on_one_Si": 0, "O_O_bonds": 0}, "structure_from_the_learned_potentials": {"cell_angstrom": [10.5, 10.5, 30.0], "elements": "Si O Si O O Si Si O Si O O O O Si O Si O O O O Si O Si O O Si Si Si O O O O Si O O Si O O O Si O O O Si O Si O O O O O O O Si Si O O O O O O O Si Si Si O Si O O Si O O O Hf O O O Hf Hf O Hf O O O O O O O O O O Hf O O O Hf O O O Hf O O O O O Hf O O O Hf O Hf O Hf Hf O Hf O O O O O Hf Hf O Hf Hf O O O Hf O Hf Hf O O Hf O O O Hf O Hf Hf O W W O O O W O O Na W Na O O W O O W O O O O O O O O O", "tags": "000011000110111111111010000111101010110101001101010011001110000000001100122111212212122122211111112122112221221221221211122211112212211221222111111111111111111111111111111", "positions_angstrom": [[4.75, 7.036, 8.602], [2.42, 5.132, 5.856], [0.911, 1.338, 6.121], [9.968, 1.146, 5.352], [8.298, 0.68, 11.98], [7.343, 5.641, 9.263], [4.015, 5.354, 6.234], [6.361, 6.863, 8.812], [9.177, 10.267, 5.785], [10.268, 8.131, 9.854], [5.674, 0.644, 11.833], [8.077, 5.046, 7.954], [1.958, 3.856, 12.466], [4.257, 0.691, 11.007], [6.354, 4.639, 10.096], [0.146, 8.228, 11.451], [3.103, 4.431, 10.202], [9.646, 7.214, 12.255], [4.55, 0.804, 9.412], [2.17, 8.824, 9.201], [1.736, 4.673, 9.355], [4.184, 5.686, 7.842], [2.941, 8.458, 10.577], [8.884, 2.545, 8.066], [4.571, 6.675, 5.445], [6.017, 2.934, 6.208], [1.333, 4.062, 6.449], [7.016, 1.404, 11.314], [8.203, 2.454, 18.055], [7.317, 5.452, 12.442], [3.5, 9.801, 11.292], [9.097, 10.41, 7.425], [0.461, 3.6, 11.808], [2.568, 8.235, 5.465], [3.485, 2.037, 11.469], [8.727, 3.839, 7.093], [10.479, 9.778, 11.946], [7.057, 1.278, 9.701], [7.56, 3.459, 6.004], [8.837, 5.833, 11.879], [10.188, 4.301, 6.456], [6.993, 2.901, 11.9], [1.618, 2.688, 5.615], [0.97, 7.788, 8.817], [1.405, 6.232, 9.04], [9.853, 0.69, 11.459], [4.386, 8.223, 7.541], [0.08, 2.026, 12.036], [6.209, 0.022, 7.46], [9.833, 0.763, 9.853], [0.701, 8.116, 7.283], [10.209, 9.089, 5.264], [0.562, 3.95, 10.222], [3.357, 3.664, 11.612], [6.171, 10.5, 5.83], [0.667, 1.459, 7.72], [8.564, 5.978, 10.277], [4.76, 4.276, 12.203], [4.111, 7.418, 10.075], [5.818, 1.536, 5.369], [7.659, 10.104, 5.255], [1.819, 3.884, 7.971], [4.148, 8.184, 5.919], [5.887, 1.155, 8.57], [1.2, 8.951, 5.979], [4.926, 4.071, 5.816], [9.696, 1.158, 8.311], [5.078, 9.391, 5.329], [9.807, 4.6, 12.351], [6.32, 4.367, 11.704], [1.77, 10.483, 5.99], [5.759, 2.565, 7.779], [4.565, 6.309, 18.575], [4.318, 2.385, 24.321], [0.317, 9.389, 22.733], [6.573, 3.938, 21.023], [8.192, 2.24, 15.065], [0.271, 9.309, 20.673], [6.984, 7.635, 23.218], [1.205, 9.17, 18.75], [4.32, 5.884, 24.32], [3.174, 0.636, 24.743], [9.048, 9.707, 19.794], [5.616, 7.634, 24.69], [6.733, 7.749, 21.078], [0.32, 5.887, 22.732], [5.568, 9.388, 22.734], [8.294, 4.548, 16.635], [0.365, 4.135, 24.687], [8.094, 2.385, 22.929], [8.096, 5.886, 22.927], [0.256, 5.988, 20.485], [3.241, 3.939, 17.629], [1.366, 0.189, 16.161], [5.756, 3.459, 15.719], [2.985, 7.645, 19.13], [5.608, 1.213, 19.011], [1.61, 7.729, 20.921], [8.424, 4.136, 24.74], [5.45, 5.942, 20.5], [5.565, 2.386, 22.734], [3.176, 7.636, 24.742], [8.356, 6.829, 15.012], [9.746, 6.501, 18.663], [0.314, 2.384, 22.73], [9.569, 2.384, 24.317], [3.173, 4.136, 24.745], [0.026, 8.123, 16.266], [5.615, 4.134, 24.69], [9.572, 9.384, 24.321], [8.751, 2.01, 20.276], [9.569, 5.884, 24.318], [0.368, 0.636, 24.69], [7.807, 3.954, 19.473], [1.732, 4.136, 23.217], [2.846, 9.386, 22.93], [9.39, 6.277, 16.677], [5.568, 5.885, 22.733], [6.738, 0.593, 21.075], [6.67, 9.362, 19.005], [1.473, 4.124, 21.102], [8.426, 0.637, 24.745], [4.32, 9.386, 24.319], [6.982, 0.636, 23.219], [9.494, 4.423, 20.496], [4.907, 4.977, 17.002], [5.317, 9.491, 20.649], [5.58, 8.961, 16.57], [2.843, 2.386, 22.932], [2.847, 5.884, 22.931], [4.932, 2.125, 20.721], [5.616, 0.637, 24.692], [1.732, 0.635, 23.215], [8.077, 7.794, 19.478], [4.251, 7.627, 20.721], [8.094, 9.386, 22.937], [1.734, 7.635, 23.216], [0.971, 0.684, 20.986], [8.425, 7.633, 24.744], [0.367, 7.637, 24.689], [6.982, 4.135, 23.216], [4.073, 9.464, 18.831], [7.779, 0.652, 19.087], [0.094, 2.516, 20.66], [6.133, 3.94, 18.185], [5.158, 10.454, 17.514], [2.114, 6.569, 15.667], [5.755, 6.356, 15.723], [0.621, 5.531, 15.956], [4.081, 4.331, 20.452], [2.55, 3.855, 19.307], [2.024, 7.485, 14.233], [3.973, 0.784, 16.594], [7.136, 0.437, 14.188], [7.356, 2.938, 16.402], [2.355, 2.279, 16.121], [1.938, 5.8, 19.218], [7.217, 5.928, 19.444], [0.39, 9.652, 17.135], [1.752, 7.838, 11.529], [7.911, 7.758, 17.291], [6.887, 7.73, 15.639], [3.141, 2.204, 19.7], [4.112, 0.465, 21.266], [2.657, 7.616, 17.046], [9.408, 0.042, 17.454], [6.736, 8.797, 14.27], [6.713, 0.889, 16.86], [3.395, 5.348, 15.474], [0.908, 3.111, 18.863], [9.541, 7.563, 20.931]]}, "structure_after_r2SCAN": {"cell_angstrom": [10.5, 10.5, 30.0], "elements": "Si O Si O O Si Si O Si O O O O Si O Si O O O O Si O Si O O Si Si Si O O O O Si O O Si O O O Si O O O Si O Si O O O O O O O Si Si O O O O O O O Si Si Si O Si O O Si O O O Hf O O O Hf Hf O Hf O O O O O O O O O O Hf O O O Hf O O O Hf O O O O O Hf O O O Hf O Hf O Hf Hf O Hf O O O O O Hf Hf O Hf Hf O O O Hf O Hf Hf O O Hf O O O Hf O Hf Hf O W W O O O W O O Na W Na O O W O O W O O O O O O O O O", "tags": "000011000110111111111010000111101010110101001101010011001110000000001100122111212212122122211111112122112221221221221211122211112212211221222111111111111111111111111111111", "positions_angstrom": [[4.75, 7.036, 8.602], [2.42, 5.132, 5.856], [0.911, 1.338, 6.121], [9.968, 1.146, 5.352], [8.287, 0.633, 11.962], [7.34, 5.635, 9.265], [4.015, 5.354, 6.234], [6.361, 6.863, 8.812], [9.177, 10.267, 5.785], [10.268, 8.122, 9.856], [5.656, 0.604, 11.807], [8.077, 5.046, 7.954], [1.95, 3.823, 12.448], [4.247, 0.684, 10.983], [6.356, 4.627, 10.091], [0.141, 8.206, 11.452], [3.098, 4.44, 10.201], [9.654, 7.182, 12.254], [4.541, 0.785, 9.388], [2.16, 8.823, 9.214], [1.735, 4.674, 9.355], [4.184, 5.686, 7.842], [2.934, 8.452, 10.587], [8.884, 2.545, 8.066], [4.571, 6.675, 5.445], [6.017, 2.934, 6.208], [1.333, 4.062, 6.449], [6.995, 1.379, 11.33], [8.493, 1.296, 17.94], [7.307, 5.436, 12.429], [3.475, 9.805, 11.288], [9.097, 10.41, 7.425], [0.459, 3.577, 11.794], [2.568, 8.235, 5.465], [3.487, 2.039, 11.424], [8.727, 3.839, 7.093], [10.453, 9.756, 11.956], [7.047, 1.278, 9.708], [7.56, 3.459, 6.004], [8.832, 5.804, 11.883], [10.188, 4.301, 6.456], [6.993, 2.881, 11.888], [1.618, 2.688, 5.615], [0.97, 7.788, 8.817], [1.406, 6.232, 9.033], [9.843, 0.67, 11.445], [4.386, 8.223, 7.541], [0.071, 2.005, 12.004], [6.209, 0.022, 7.46], [9.832, 0.736, 9.843], [0.701, 8.116, 7.283], [10.209, 9.089, 5.264], [0.56, 3.948, 10.212], [3.355, 3.658, 11.604], [6.171, 10.5, 5.83], [0.667, 1.459, 7.72], [8.56, 5.972, 10.281], [4.759, 4.262, 12.187], [4.103, 7.417, 10.072], [5.818, 1.536, 5.369], [7.659, 10.104, 5.255], [1.819, 3.884, 7.971], [4.148, 8.184, 5.919], [5.887, 1.155, 8.57], [1.2, 8.951, 5.979], [4.926, 4.071, 5.816], [9.696, 1.158, 8.311], [5.078, 9.391, 5.329], [9.795, 4.564, 12.331], [6.318, 4.343, 11.699], [1.77, 10.483, 5.99], [5.759, 2.565, 7.779], [5.091, 5.342, 18.484], [4.85, 1.403, 24.199], [0.85, 8.407, 22.611], [7.124, 2.961, 20.821], [8.843, 1.572, 15.051], [0.858, 8.326, 20.55], [7.516, 6.653, 23.096], [1.652, 8.202, 18.56], [4.853, 4.902, 24.198], [3.707, -0.346, 24.621], [9.618, 8.718, 19.76], [6.149, 6.652, 24.568], [7.262, 6.728, 20.988], [0.852, 4.905, 22.61], [6.101, 8.406, 22.612], [8.889, 3.533, 17.066], [0.897, 3.153, 24.565], [8.626, 1.403, 22.807], [8.629, 4.904, 22.805], [0.788, 5.014, 20.368], [3.73, 3.05, 17.502], [1.584, -0.772, 15.997], [6.457, 2.999, 15.428], [3.511, 6.623, 18.976], [6.187, 0.198, 18.798], [2.167, 6.751, 20.78], [8.957, 3.153, 24.618], [6.018, 4.947, 20.371], [6.098, 1.404, 22.612], [3.708, 6.654, 24.62], [8.684, 5.612, 15.01], [10.321, 5.644, 18.573], [0.847, 1.402, 22.608], [10.102, 1.402, 24.195], [3.706, 3.154, 24.623], [0.487, 7.088, 16.084], [6.148, 3.152, 24.568], [10.105, 8.402, 24.199], [9.338, 1.039, 20.152], [10.101, 4.902, 24.196], [0.9, -0.346, 24.568], [8.379, 2.978, 19.182], [2.265, 3.154, 23.095], [3.378, 8.404, 22.808], [9.867, 5.206, 16.642], [6.101, 4.903, 22.611], [7.261, -0.34, 20.956], [7.218, 8.346, 18.975], [2.02, 3.128, 20.974], [8.959, -0.345, 24.623], [4.852, 8.404, 24.197], [7.515, -0.347, 23.097], [10.061, 3.436, 20.236], [5.368, 4.107, 16.808], [5.819, 8.463, 20.531], [6.149, 8.251, 16.432], [3.376, 1.404, 22.81], [3.379, 4.902, 22.808], [5.54, 1.173, 20.575], [6.148, -0.345, 24.57], [2.265, -0.347, 23.093], [8.633, 6.81, 19.423], [4.775, 6.65, 20.584], [8.627, 8.404, 22.814], [2.267, 6.653, 23.094], [1.555, -0.298, 20.873], [8.958, 6.651, 24.622], [0.899, 6.655, 24.566], [7.514, 3.153, 23.094], [4.574, 8.482, 18.682], [8.329, -0.38, 19.116], [0.664, 1.526, 20.535], [6.535, 2.941, 17.979], [5.488, 9.594, 17.4], [2.562, 5.541, 15.491], [6.034, 5.742, 15.71], [1.07, 4.5, 15.827], [4.61, 3.352, 20.378], [3.133, 2.879, 19.202], [2.486, 6.444, 14.045], [4.147, -0.203, 16.61], [7.878, -0.34, 14.132], [7.688, 1.954, 16.292], [2.393, 1.327, 16.419], [2.461, 4.805, 19.106], [7.739, 4.962, 19.286], [0.723, 8.616, 16.99], [1.748, 7.841, 11.552], [8.434, 6.806, 17.216], [7.454, 6.829, 15.61], [3.808, 1.23, 19.47], [4.693, -0.49, 21.093], [3.151, 6.545, 16.89], [9.675, -1.096, 17.332], [7.593, 7.995, 14.327], [6.768, 0.338, 16.301], [3.846, 4.327, 15.275], [1.523, 2.042, 18.732], [10.092, 6.577, 20.875]]}, "run_times": ["melt and quench of 2 cells with the learned potential PET-MAD, 64 runs (171 atoms): 2,325 to 6,696 s each on 4 vCPUs (AMD EPYC, Intel Xeon).", "r²SCAN relaxation, 127 runs (171 atoms): 141 to 1,203 s each on 16 vCPUs (AMD EPYC, Intel Xeon).", "HSE06 single point, 4 runs (171 atoms): 728 to 1,085 s each on 16 vCPUs (AMD EPYC, Intel Xeon)."]}